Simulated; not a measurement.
{"formula": "KNpTaO6", "space_group": "Imma", "property": "magnetic ground state among collinear orders", "method": {"name": "r²SCAN+U (U = 1 eV on Np)", "program": "dft", "known_error": "Our tests don't give its error for the magnetic order of a compound of Np or Pu, and it can choose the wrong order, or give one to a crystal that really has none."}, "notes": ["The moments are spins alone, and a site's is that within a sphere whose radius is about 0.4 of its atom's shortest bond.", "A label such as O3 counts that element's sites, in the structure's order.", "The values with spin–orbit coupling rest on a further run, with no atom moved and the spins started along c. All the others leave it out. A small change in an actinide's spin doesn't show that the coupling matters little.", "The moments on neptunium are the spins alone, without the orbital moment, which opposes the spin and is usually as large or larger. The real moments on neptunium, and their order, may be quite different, or they may vanish.", "With spin–orbit coupling a gap in r²SCAN+U is usually too narrow, so it needn't be nearer the real one than the gap without."], "caution": "Some of these results are doubtful; see the notes after them.", "values": {"magnetic_order": "antiferromagnetic", "kind_of_order_is_decided_in_this_method": true, "net_moment_μB_per_formula_unit": 0.0, "site_moments_μB": {"Np": [1.05, -1.05], "O3": [0.04, -0.04]}, "with_spin_orbit": {"sizes_of_spin_moments_μB": {"Np": 0.97}}, "without_it_on_the_same_k_points": {"sizes_of_spin_moments_μB": {"Np": 1.05}}, "list_of_orders": [{"order": "the ground state's order (spins opposed in all of the Np–Np pairs at 3.89 Å, none at 6.49 Å and none at 7.41 Å)", "energy_meV_per_magnetic_atom": -7.5}, {"order": "spins opposed in all of the Np–Np pairs at 3.89 Å, half at 6.49 Å and all at 7.41 Å", "energy_meV_per_magnetic_atom": -6.9}, {"order": "spins opposed in all of the Np–Np pairs at 3.89 Å, all at 6.49 Å and none at 7.41 Å", "energy_meV_per_magnetic_atom": -6.2}, {"order": "spins opposed in half of the Np–Np pairs at 3.89 Å, half at 6.49 Å and all at 7.41 Å", "energy_meV_per_magnetic_atom": -3.6}, {"order": "parallel spins", "energy_meV_per_magnetic_atom": 0}]}, "structure": {"cell": {"a": 7.405, "b": 7.777, "c": 10.661}, "sites": [["K", "4e", 0, 0.25, 0.5776], ["Np", "4a", 0, 0, 0], ["Ta", "4c", 0.25, 0.25, 0.25], ["O", "4e", 0, 0.25, 0.3073], ["O", "4e", 0, 0.25, 0.9271], ["O", "16j", 0.1977, 0.068, 0.1239]], "relaxed_in": "r²SCAN+U (U = 1 eV on Np)", "starting_structure": "a calculated one from the Alexandria database"}, "ground_state": {"method": "r²SCAN+U", "program": "dft", "energy_above_hull_meV_per_atom": 68}, "notes_on_the_results": {"notes": ["By their coarse meshes of k-points, the list's energies can be several meV off.", "Spins are opposed in all of the Np–Np pairs at 3.89 Å. The spins form alternating (010) layers, 3.9 Å apart.", "This is the lowest state found from nine collinear starts. The list's distances and energies, per Np, are from rougher runs with fewer k-points, on the structure relaxed from parallel spins. With the full k-points, and relaxed only where that promised a gain, this state lies 7.5 meV per Np below parallel spins. Relaxing this order promised next to no gain, so its structure is the one to which the parallel start relaxed. The list leaves out further states, from −3.6 up.", "The electrons with a U may settle in several states, and this is the lowest that a search found in this cell.", "The ground state's band edges weren't searched for again with spin–orbit coupling, so its gap with that may be too wide."]}}